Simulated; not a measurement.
{"material": "amorphous SiO₂/largely crystalline HfO₂ with an oxide layer of 75% Ac and 25% Pm", "family": "dipole layers between amorphous silica and largely crystalline hafnia", "design": {"dopant": "Ac", "codopant": "Pm", "share": 25}, "added_cations_1e14_per_cm2": {"Ac": 5.44, "Pm": 1.81}, "method": "Learned potentials made this structure. NEP89 quenched the two films, and PET-MAD relaxed them, and then, with every mass set to 25 u, melted the middle of the stack at 5000 K, held it at 3200 K for 4.5 ps, cooled it to 1400 K in 9 ps and then to 100 K, and relaxed it. r²SCAN in our DFT code at 500 eV (PAW, Γ point, dipole correction) then relaxed it for up to 12 steps, towards 0.12 eV/Å. Atoms tagged 0 stayed where the potentials put them, and those tagged 2 moved as one body. The undoped stacks' and crystalline oxides' values were calculated beforehand in our DFT code, with the same PAW files. A threshold shift is the vacuum step of a blank, which is the same stack with a layer of HfO₂, less this stack's. The learned potential is poor for open 4f shells, so it melted La in place of Pm, and only the DFT relaxation tells the two apart. There Pm is trivalent, with its 4f electrons held in the core, so their levels are left out of the gap.", "check_against_measurements": "This method missed its check: for six elements, differences between mean shifts were 0.32 V off, where 0.25 was allowed and predicting no change gives 0.44. That supports a large change's direction, and not its size. The other quantities are unchecked. No measured shift was compared for Ac. No measured shift was compared for Pm.", "limits": "There is no silicon channel, gate metal or fixed charge, and the layer was put at the interface by hand. The potentials have no explicit long-range electrostatics. PET-MAD's energies favour large dipoles more than r²SCAN's do, so it probably exaggerates differences between layers. The slab's free faces can set its gap. The melt's height is fixed by an assumed volume for each oxide, which the added thickness mostly repeats.", "note": "This is one small glass. Its step scatters from glass to glass by 0.6 to 1.2 V, depending on the layer, so only the mean of many is a prediction. A state's shares are as our DFT code divides it among the atoms, and another division would give other shares.", "caution": "Some of these results are doubtful; see the notes after them.", "zero_of_the_shifts": "The blank only adds HfO₂ to HfO₂, which should shift nothing, yet its vacuum step lies 0.26 ± 0.05 V from that of the stack with no layer, for an unknown cause. So the zero of these shifts is unsure by about that much, and those from the blank were mostly more negative than the measured ones.", "threshold_shift_of_all_cells_V": {"mean": -0.536, "standard_error": 0.059, "cells": 127, "mean_from_the_stack_with_no_layer": -0.267}, "r2SCAN": {"vacuum_step_hafnia_less_silica_eV": -0.66, "slab_gap_eV": 4.505, "highest_filled_state_shares": {"Si": 0.0, "O": 0.95, "Hf": 0.05, "Ac": 0.0, "Pm": 0.0}, "lowest_empty_state_shares": {"Si": 0.05, "O": 0.51, "Hf": 0.38, "Ac": 0.04, "Pm": 0.02}, "threshold_shift_V": 0.039, "largest_force_left_eV_per_angstrom": 0.036, "dopants": {"Ac": {"effective_coordination_number": 6.15, "oxygen_bond_angstrom": 2.537, "share_of_its_oxygens_on_Si": 0.56, "share_of_its_oxygens_on_Hf": 0.52}, "Pm": {"effective_coordination_number": 4.83, "oxygen_bond_angstrom": 2.321, "share_of_its_oxygens_on_Si": 0.6, "share_of_its_oxygens_on_Hf": 0.4}}, "Si_O_Si_bridges": 39, "oxygens_on_one_Si": 18, "O_O_bonds": 0}, "structure_from_the_learned_potentials": {"cell_angstrom": [10.5, 10.5, 30.0], "elements": "Si O O Si Si O O O O Si O O O Si O Si O Si O O O O Si O Si Si Si Si O O Si O O O Si Si Si Si O O O O Si O O O Si O O O O O O O O Si O O O O O O O O O Si O Si O Si O Si O O O Hf O O Hf O Hf Hf Hf O O Hf Hf O Hf O O O Hf O Hf O O O O O Hf Hf O O Hf O Hf O O O O O O Hf Hf O O Hf O O O O O Hf O Hf O O O Hf O Hf O O O Hf Hf O O Hf O O O O O Ac O Ac O O Ac O Ac O O O O Pm Ac Pm Ac O O O", "tags": "01111010111010101101110001110011001101001000010100111111110111100010000121221121212121122221121111212221221111211112212212112222221221121211212111111111111111111111", "positions_angstrom": [[6.169, 8.598, 8.632], [0.814, 9.996, 12.141], [10.054, 3.147, 9.936], [8.166, 1.198, 11.62], [6.559, 3.692, 11.566], [3.147, 6.063, 6.873], [0.99, 7.368, 11.426], [7.966, 6.501, 6.13], [5.183, 8.081, 9.76], [7.61, 0.784, 17.366], [7.959, 4.251, 10.995], [3.481, 0.656, 8.293], [6.113, 4.299, 12.949], [1.668, 5.991, 7.563], [6.786, 2.045, 11.642], [1.436, 3.488, 6.264], [1.643, 4.501, 16.359], [1.598, 3.116, 15.491], [7.749, 8.847, 8.824], [2.02, 3.416, 13.88], [4.744, 1.385, 10.29], [8.76, 7.343, 10.971], [9.06, 3.06, 6.61], [9.16, 4.525, 7.254], [2.323, 1.757, 8.48], [9.442, 3.667, 11.353], [2.851, 4.32, 12.789], [2.104, 6.392, 10.689], [2.502, 4.258, 5.251], [5.231, 5.897, 5.473], [8.992, 7.967, 9.52], [10.142, 4.805, 12.203], [0.892, 1.212, 9.002], [1.892, 6.64, 9.043], [4.045, 8.465, 10.809], [7.451, 9.252, 13.709], [6.396, 6.218, 6.617], [0.964, 8.962, 10.896], [6.425, 4.864, 7.554], [9.197, 1.808, 7.643], [4.196, 9.165, 16.375], [5.918, 7.503, 7.473], [6.14, 3.351, 6.977], [2.119, 2.193, 6.928], [5.834, 2.175, 8.047], [2.924, 2.96, 9.438], [3.899, 4.96, 5.9], [2.564, 9.231, 10.421], [10.445, 3.09, 5.669], [4.702, 3.563, 6.228], [3.567, 5.468, 13.644], [3.635, 3.036, 12.008], [2.126, 4.941, 11.426], [9.261, 2.26, 12.294], [3.521, 6.989, 11.213], [4.178, 2.94, 10.454], [5.411, 3.952, 10.391], [8.807, 0.898, 10.131], [7.493, 2.953, 6.095], [4.721, 9.46, 11.831], [7.937, 10.386, 12.562], [10.342, 8.957, 9.709], [8.495, 9.562, 14.903], [9.209, 6.753, 8.461], [0.376, 6.528, 6.643], [5.028, 0.92, 8.711], [5.953, 9.18, 14.346], [9.854, 1.72, 9.126], [5.696, 10.062, 8.211], [9.309, 6.097, 7.013], [1.32, 4.409, 7.624], [4.532, 9.741, 14.898], [7.307, 10.115, 22.931], [7.421, 1.297, 18.932], [2.054, 2.38, 24.697], [5.558, 3.751, 23.222], [6.278, 10.396, 17.106], [8.238, 5.494, 14.177], [3.809, 6.335, 24.324], [0.62, 5.914, 19.435], [2.057, 3.75, 23.224], [5.67, 8.594, 17.834], [9.056, 9.001, 23.224], [0.579, 0.652, 19.579], [5.56, 5.19, 24.748], [7.447, 2.636, 20.498], [0.205, 7.534, 20.555], [7.306, 7.589, 22.74], [0.309, 6.336, 24.324], [0.304, 7.588, 22.74], [9.057, 7.631, 24.697], [3.723, 1.361, 18.995], [9.274, 6.56, 12.791], [5.559, 10.44, 24.747], [2.285, 5.665, 18.053], [5.59, 3.242, 21.038], [6.501, 7.128, 16.77], [9.079, 3.739, 21.071], [2.054, 7.63, 24.699], [0.827, 9.552, 15.863], [2.056, 9.0, 23.226], [7.309, 6.336, 24.324], [3.802, 7.588, 22.741], [5.87, 6.874, 19.378], [0.307, 1.087, 24.322], [0.307, 10.114, 22.934], [0.221, 2.348, 20.558], [3.269, 9.161, 14.029], [9.045, 0.039, 17.444], [1.503, 7.24, 17.198], [0.303, 2.338, 22.738], [9.086, 5.669, 17.364], [4.264, 3.946, 18.506], [9.273, 4.925, 19.188], [7.274, 7.748, 20.607], [9.057, 10.439, 24.748], [3.801, 2.338, 22.738], [5.67, 5.388, 17.905], [0.309, 4.865, 22.935], [2.058, 10.439, 24.748], [2.014, 3.306, 20.944], [5.554, 2.381, 24.693], [8.831, 6.455, 20.472], [3.841, 7.706, 20.572], [2.06, 5.188, 24.749], [3.808, 1.087, 24.322], [9.054, 2.381, 24.693], [3.808, 4.864, 22.934], [5.555, 7.631, 24.696], [9.058, 3.752, 23.222], [3.225, 6.04, 19.809], [7.308, 1.088, 24.32], [3.806, 10.114, 22.934], [8.96, 1.227, 20.903], [3.996, 6.165, 17.053], [5.557, 9.002, 23.223], [3.813, 2.873, 20.178], [7.303, 2.34, 22.737], [7.301, 4.166, 19.035], [9.17, 10.277, 19.535], [9.058, 5.19, 24.748], [9.062, 8.898, 21.103], [7.308, 4.867, 22.932], [2.008, 8.497, 20.996], [2.523, 1.97, 16.143], [8.711, 3.92, 15.803], [4.528, 0.83, 14.621], [2.185, 7.208, 14.926], [10.291, 3.254, 18.832], [10.441, 8.694, 18.934], [4.851, 2.193, 16.696], [5.568, 8.715, 21.174], [3.217, 0.525, 12.47], [0.108, 2.483, 15.309], [3.955, 8.804, 18.91], [6.14, 4.402, 16.214], [7.58, 7.739, 13.218], [5.992, 6.074, 14.365], [2.082, 10.076, 17.956], [10.366, 0.28, 14.361], [9.418, 7.982, 16.686], [7.472, 1.95, 16.291], [7.505, 8.925, 18.972], [10.438, 7.29, 14.216]]}, "structure_after_r2SCAN": {"cell_angstrom": [10.5, 10.5, 30.0], "elements": "Si O O Si Si O O O O Si O O O Si O Si O Si O O O O Si O Si Si Si Si O O Si O O O Si Si Si Si O O O O Si O O O Si O O O O O O O O Si O O O O O O O O O Si O Si O Si O Si O O O Hf O O Hf O Hf Hf Hf O O Hf Hf O Hf O O O Hf O Hf O O O O O Hf Hf O O Hf O Hf O O O O O O Hf Hf O O Hf O O O O O Hf O Hf O O O Hf O Hf O O O Hf Hf O O Hf O O O O O Ac O Ac O O Ac O Ac O O O O Pm Ac Pm Ac O O O", "tags": "01111010111010101101110001110011001101001000010100111111110111100010000121221121212121122221121111212221221111211112212212112222221221121211212111111111111111111111", "positions_angstrom": [[6.169, 8.598, 8.632], [0.611, 10.042, 11.983], [10.02, 3.131, 9.956], [8.068, 1.149, 11.464], [6.538, 3.739, 11.465], [3.147, 6.063, 6.873], [0.966, 7.397, 11.384], [7.966, 6.501, 6.13], [5.158, 8.073, 9.739], [7.254, 0.726, 16.958], [7.98, 4.35, 11.045], [3.481, 0.656, 8.293], [6.004, 4.25, 12.841], [1.668, 5.991, 7.563], [6.784, 2.106, 11.412], [1.436, 3.488, 6.264], [1.265, 4.356, 16.122], [1.332, 2.976, 15.257], [7.749, 8.847, 8.824], [1.962, 3.286, 13.708], [4.72, 1.462, 10.24], [8.758, 7.37, 10.924], [9.06, 3.06, 6.61], [9.16, 4.525, 7.254], [2.323, 1.757, 8.48], [9.413, 3.618, 11.394], [2.792, 4.307, 12.72], [2.098, 6.439, 10.687], [2.502, 4.258, 5.251], [5.231, 5.897, 5.473], [8.99, 7.983, 9.486], [10.127, 4.706, 12.295], [0.892, 1.212, 9.002], [1.892, 6.64, 9.043], [4.001, 8.545, 10.754], [7.172, 9.159, 13.414], [6.396, 6.218, 6.617], [0.898, 8.957, 10.815], [6.425, 4.864, 7.554], [9.197, 1.808, 7.643], [3.841, 9.077, 15.979], [5.918, 7.503, 7.473], [6.14, 3.351, 6.977], [2.119, 2.193, 6.928], [5.834, 2.175, 8.047], [2.918, 3.008, 9.368], [3.899, 4.96, 5.9], [2.483, 9.244, 10.341], [10.445, 3.09, 5.669], [4.702, 3.563, 6.228], [3.49, 5.427, 13.61], [3.638, 3.12, 11.897], [2.073, 4.977, 11.378], [9.168, 2.156, 12.223], [3.503, 7.062, 11.211], [4.194, 3.018, 10.365], [5.426, 4.028, 10.254], [8.797, 0.844, 10.03], [7.493, 2.953, 6.095], [4.662, 9.68, 11.617], [7.711, 10.296, 12.279], [10.336, 8.946, 9.584], [8.214, 9.51, 14.594], [9.209, 6.753, 8.461], [0.376, 6.528, 6.643], [5.028, 0.92, 8.711], [5.692, 9.113, 14.083], [9.854, 1.72, 9.126], [5.696, 10.062, 8.211], [9.309, 6.097, 7.013], [1.32, 4.409, 7.624], [4.26, 9.709, 14.54], [6.896, 10.144, 22.56], [7.026, 1.344, 18.489], [1.642, 2.408, 24.325], [5.147, 3.78, 22.85], [5.904, 10.353, 16.734], [8.051, 5.504, 14.171], [3.398, 6.363, 23.953], [0.243, 5.897, 19.194], [1.646, 3.778, 22.852], [5.289, 8.56, 17.464], [8.646, 9.03, 22.852], [0.177, 0.693, 19.233], [5.149, 5.218, 24.376], [7.025, 2.643, 20.1], [-0.175, 7.57, 20.204], [6.895, 7.618, 22.368], [-0.102, 6.365, 23.953], [-0.107, 7.617, 22.368], [8.646, 7.659, 24.326], [3.436, 1.363, 18.735], [9.05, 6.445, 12.713], [5.148, 10.468, 24.375], [1.926, 5.597, 17.766], [5.199, 3.29, 20.696], [6.117, 7.076, 16.432], [8.658, 3.743, 20.722], [1.643, 7.658, 24.328], [0.623, 9.528, 15.523], [1.645, 9.029, 22.854], [6.898, 6.364, 23.952], [3.391, 7.617, 22.369], [5.484, 6.888, 19.055], [-0.104, 1.115, 23.95], [-0.104, 10.142, 22.562], [-0.198, 2.374, 20.176], [3.043, 9.164, 13.599], [8.698, 0.015, 17.076], [1.098, 7.139, 16.922], [-0.108, 2.366, 22.366], [8.664, 5.691, 17.142], [3.855, 3.974, 18.194], [8.883, 4.984, 18.936], [6.876, 7.795, 20.24], [8.646, 10.468, 24.376], [3.39, 2.366, 22.366], [5.313, 5.373, 17.603], [-0.102, 4.894, 22.563], [1.647, 10.467, 24.376], [1.589, 3.323, 20.572], [5.144, 2.409, 24.321], [8.437, 6.506, 20.192], [3.451, 7.746, 20.203], [1.649, 5.216, 24.377], [3.397, 1.115, 23.951], [8.643, 2.409, 24.322], [3.396, 4.893, 22.562], [5.144, 7.659, 24.324], [8.646, 3.78, 22.85], [2.841, 6.053, 19.526], [6.897, 1.116, 23.949], [3.396, 10.142, 22.562], [8.537, 1.248, 20.514], [3.613, 6.185, 16.788], [5.146, 9.03, 22.851], [3.422, 2.892, 19.862], [6.892, 2.369, 22.365], [6.896, 4.196, 18.724], [8.791, 10.29, 19.159], [8.647, 5.218, 24.376], [8.664, 8.949, 20.746], [6.897, 4.895, 22.56], [1.618, 8.542, 20.637], [2.206, 1.842, 15.992], [8.522, 3.787, 15.695], [4.264, 0.808, 14.332], [2.01, 7.299, 14.726], [9.831, 3.273, 18.45], [10.074, 8.716, 18.597], [4.573, 2.17, 16.398], [5.175, 8.763, 20.818], [2.955, 0.661, 12.24], [-0.119, 2.321, 14.921], [3.595, 8.822, 18.547], [5.818, 4.371, 15.958], [7.272, 7.62, 12.973], [5.816, 6.014, 14.229], [1.732, 10.15, 17.635], [10.054, 0.172, 14.061], [9.144, 7.912, 16.335], [7.142, 1.853, 15.839], [7.109, 8.952, 18.615], [10.19, 7.321, 13.995]]}, "notes_on_the_results": {"known_limit": "Where our DFT code holds a lanthanide's 4f shell in the core, it uses pslibrary's PAW files with an added f projector. That projector was set by agreement with VASP, so a repeat in VASP isn't wholly independent. "}, "run_times": ["melt and quench of 2 cells with the learned potential PET-MAD, 64 runs (164 atoms): 2,032 to 6,404 s each on 4 vCPUs (AMD EPYC, Intel Xeon).", "r²SCAN relaxation in our DFT code, 127 runs (164 atoms): 385 to 2,608 s each on 16 vCPUs (AMD EPYC, Intel Xeon).", "HSE06 single point in our DFT code, 4 runs (164 atoms): 927 to 1,540 s each on 16 vCPUs (AMD EPYC)."]}